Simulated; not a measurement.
{"formula": "C3H2N2O3", "space_group": "P2_1/c", "property": "effective masses", "method": {"name": "r²SCAN+rVV10 without spin–orbit coupling or phonons, as the bare bands' conductivity masses, averaged over each edge's carriers at 300 K", "program": "The DFT code and BoltzTraP2 26.3.1", "known_error": "We have no test on crystals of molecules or on bands as narrow as its electrons', whose masses depend strongly on the functional, and whose real carriers often hop as small polarons."}, "notes": ["A carrier's mass is the harmonic mean over directions.", "The distance to the next band is the least at one k-point, among the states within 0.1 eV of the edge.", "Values are capped at 50 mₑ. A heavier mass is only rough, and the interpolation's noise can make it far too light.", "Coordinates of k are in the reciprocal axes of the conventional cell.", "The remaining notes are on the crystal's structure and ground state.", "In a crystal of molecules, the gap in r²SCAN+rVV10 was typically 35 to 45% narrower than by G₀W₀ in our tests."], "structure": {"cell": {"a": 4.843, "b": 8.138, "c": 11.535, "beta": 112.84}, "sites": [["C", "4e", 0.028, 0.225, 0.2163], ["C", "4e", 0.1762, 0.2091, 0.3606], ["C", "4e", 0.4672, 0.1349, 0.7901], ["H", "4e", 0.1873, 0.1464, 0.595], ["H", "4e", 0.4117, 0.6884, 0.5149], ["O", "4e", 0.0762, 0.1344, 0.4267], ["O", "4e", 0.2082, 0.6637, 0.3513], ["O", "4e", 0.3242, 0.553, 0.7087], ["N", "4e", 0.2177, 0.1797, 0.6851], ["N", "4e", 0.4347, 0.2043, 0.8944]], "relaxed_in": "r²SCAN+rVV10", "starting_structure": "a calculated one from the Materials Cloud three-dimensional crystals database, as copied in the data set Massive Atomic Diversity"}, "values": {"electron_mass_mₑ": 3.1, "electron_masses_by_direction_mₑ": {"along a": 1.1, "along b": 41, "normal to the ab plane": "over 50"}, "electron_density_of_states_mass_mₑ": 11, "effective_density_of_conduction_states_at_300_K_per_cm3": 9.6e+20, "conduction_bottom_at": "near k = (0.48, 0.22, −0.37)", "distance_to_the_next_conduction_band_eV": 0.0, "hole_mass_mₑ": 2.6, "hole_masses_by_direction_mₑ": {"at 5° from the normal to the ab plane": 1.1, "at 5° from a": 4.2, "along b": 37}, "hole_density_of_states_mass_mₑ": 4.9, "effective_density_of_valence_states_at_300_K_per_cm3": 2.7e+20, "valence_top_at": "Γ", "distance_to_the_next_valence_band_eV": 0.0}, "ground_state": {"method": "r²SCAN+rVV10", "program": "dft", "energy_above_hull_meV_per_atom": 99, "magnetic_order": "none"}, "notes_on_the_results": {"notes": ["Electrons, whose edge lies at a point near k = (0.48, 0.22, −0.37): 1.09 mₑ along a, 40.6 along b and 67 normal to the ab plane, with a harmonic mean of 3.13. Their density-of-states mass, with all bands and valleys, is 11.4 mₑ. At the edge's own wavevector, the next band lies 0.02 eV higher. Among the states within 0.1 eV of the edge, that vertical distance falls to zero."]}, "run_times": {"this_property": ["r²SCAN+rVV10 single point with band energies, 7 runs (40 atoms, 30 k-points): from 6 s (bands at 2 k-points) to 33 s (bands at 320 k-points) on 16 vCPUs (AMD EPYC), summing to 2.4 min.", "BoltzTraP2, band interpolation and Boltzmann transport (40 atoms, 8 bands, 663 irreducible k-points): 17 s on 4 vCPUs (AMD EPYC).", "Together these used 39 vCPU-minutes."]}}